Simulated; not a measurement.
{"formula": "BaHgSe2", "space_group": "Pmc2_1", "property": "relaxed structure and ground state", "method": {"name": "MS2", "program": "VASP 6.6.1", "in_general": "The crystal is relaxed with density functional theory in VASP, a plane-wave PAW code, using MS2, a meta-GGA functional, with spin. DFT starts from a learned potential's guess (PET-MAD or PET-OMat) where that lies near the starting structure, and from the starting structure too where the guess goes far. A few collinear magnetic orders are tried wherever a moment survives, and the relaxation keeps the starting symmetry unless such an order lowers it. All this is at 0 K, for perfectly ordered crystals, without zero-point energy, spin–orbit coupling, a Hubbard U or long-range dispersion forces. VASP gives the energies, forces and stresses, and our own optimiser moves the atoms and the cell, with the stress corrected for the finite cutoff. In our tests, runs on one structure settled in states up to 0.17 eV per atom apart, and volumes were up to 8% too small."}, "values": {"volume_Å3_per_atom": 31.24, "density_g_per_cm3": 6.59, "formation_energy_eV_per_atom": -1.258, "band_gap_eV": 1.02, "least_direct_gap_eV": 1.07, "magnetic_order": "none"}, "structure": {"cell": {"a": 4.404, "b": 14.896, "c": 7.62}, "sites": [["Ba", "2a", 0, 0.101, 0], ["Ba", "2a", 0, 0.3913, 0.3195], ["Hg", "2b", 0.5, 0.1426, 0.5088], ["Hg", "2b", 0.5, 0.3512, 0.837], ["Se", "2a", 0, 0.2252, 0.6202], ["Se", "2b", 0.5, 0.0164, 0.2754], ["Se", "2b", 0.5, 0.2605, 0.1097], ["Se", "2b", 0.5, 0.4705, 0.6101]], "relaxed_in": "MS2", "starting_structure": "a measured one from the Crystallography Open Database", "before_relaxation": {"space_group": "Pmc2_1", "cell": {"a": 4.358, "b": 14.881, "c": 7.59}, "sites": [["Ba", "2a", 0, 0.1017, 0], ["Ba", "2a", 0, 0.3917, 0.322], ["Hg", "2b", 0.5, 0.1423, 0.5058], ["Hg", "2b", 0.5, 0.3504, 0.8371], ["Se", "2a", 0, 0.2247, 0.6183], ["Se", "2b", 0.5, 0.0166, 0.2766], ["Se", "2b", 0.5, 0.2608, 0.1106], ["Se", "2b", 0.5, 0.4703, 0.612]]}}, "measured": ["Measured at 153 K: a = 4.358 Å, b = 14.881 Å and c = 7.590 Å (Li et al., Journal of the American Chemical Society, 2016; COD 4125072). The relaxed volume is 1.6% larger. In the measured cell, the relaxed fractional coordinates put every atom within 0.03 Å of its measured place."], "notes_on_the_results": {"notes": ["Relaxed BaHgSe₂: space group Pmc2_1, 16 atoms in the primitive cell, 31.24 Å³ per atom, 6.59 g/cm³", "Neighbours: Ba1 has 7 Se (4 at 3.29, 2 at 3.35 and 1 at 3.44 Å). Ba2 has 7 Se at 3.34 to 3.41 Å. Hg1 has 4 Se (1 at 2.59, 2 at 2.66 and 1 at 3.12 Å) [HgSe₄, with angles of 84, 98, 112 and 124°; 1 more Se at 3.51 Å]. Hg2 has 5 Se (2 at 2.48, 2 at 3.33 and 1 at 3.37 Å, the nearest two 167° apart). Se1 has 4 Hg (2 at 2.66 and 2 at 3.33 Å, the nearest two 112° apart) and 2 Ba at 3.37 and 3.44 Å. Se2 and Se4 have 2 Hg (1 at 2.48 to 2.59 and 1 at 3.12 to 3.37 Å) and 4 Ba at 3.29 to 3.41 Å. Se3 has 1 Hg at 2.48 Å and 4 Ba at 3.35 Å. The shortest Hg–Hg distance is 3.99 Å.", "Formation energy: −1.258 eV per atom, from bcc Ba (space group Im-3m), solid Hg (space group R-3m) and trigonal Se (space group P3_121).", "Magnetism: no moments survive from a start with parallel spins.", "Band gap (MS2): 1.02 eV, indirect, from a point near k = (0.05, 0, 0) to the zone-boundary point k = (0, 0.5, 0). At their nearest, the two edges' k-points lie 0.22 Å⁻¹ apart. The least direct gap is 1.07 eV, at the zone-boundary point k = (0, 0.5, 0). Here k is in the reciprocal axes of the conventional cell."]}, "run_times": {"this_calculation": ["VASP, MS2 single point (16 atoms, 12 k-points, spin-polarised, light settings): 5.7 min on 4 vCPUs (Intel Xeon).", "VASP, MS2 single point (16 atoms, 48 k-points): 3.2 min on 16 vCPUs (Intel Xeon).", "The learned potential PET-OMat, finite-difference Hessian to precondition DFT's relaxation (16 atoms): 10 s on 4 vCPUs (AMD EPYC).", "VASP, MS2 relaxation (16 atoms, 12 k-points, 5 steps): 6.1 min on 16 vCPUs (Intel Xeon).", "VASP, MS2 single point with band energies (16 atoms, 24 k-points, bands at 59 k-points): 10 min on 16 vCPUs (Intel Xeon).", "Together these used 5.6 vCPU-hours."]}}